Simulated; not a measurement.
{"formula": "Ba4BiSbO", "space_group": "I4mm", "property": "Raman spectrum", "method": {"name": "harmonic modes at Γ, from force constants by displacements in r²SCAN+rVV10, and Born charges and Raman tensors by perturbation theory in r²SCAN, with Placzek's formula for a powder's areas at 532 nm and 300 K, off resonance", "program": "The DFT code, with our own scripts for the modes, their symmetries and their areas", "known_error": "In our tests on 40 insulators, half of 110 measured Raman lines were met within 1.4%, and nine in ten within 7%; the line of largest area was the one that is measured strongest in 8 of 10 crystals (whose spectra we took from memory), and no efficiency was set against a measured one."}, "notes": ["Strongest means of largest area. Widths aren't calculated, and a narrow line may stand taller.", "Only a few kinds of bond are examined in naming a mode's motion, so it may also stretch others.", "The vibrations are calculated without spin–orbit coupling, which can shift them with such heavy atoms.", "Stability away from Γ wasn't calculated.", "The remaining notes are on the crystal's structure and ground state.", "The ground state's two gaps alone don't show whether spin–orbit coupling has inverted the bands.", "Without spin–orbit coupling, the gap in r²SCAN+rVV10 of a compound of Pb, Bi or Po can be far wider than the real one, as it is in PbTe and Bi₂Te₃.", "With spin–orbit coupling a gap in r²SCAN+rVV10 is usually too narrow, unless the bands are inverted, so it needn't be nearer the real one than the gap without."], "caution": "Some of these results are doubtful; see the notes after them.", "values": {"lines_allowed_by_symmetry": 12, "strongest_line_cm-1": 70, "strongest_line_percent_of_area": 35, "strongest_line_efficiency_1e-9_per_cm_per_sr": 1200, "total_efficiency_1e-9_per_cm_per_sr": 3600, "lines": [{"frequency_cm-1": 48, "symmetry": "E", "area_percent_of_strongest": null, "kinetic_energy_and_motion": "Ba 47%, Bi 40%"}, {"frequency_cm-1": 56, "symmetry": "E", "area_percent_of_strongest": 37, "kinetic_energy_and_motion": "Ba 89%"}, {"frequency_cm-1": 61, "symmetry": "B1", "area_percent_of_strongest": 8, "kinetic_energy_and_motion": "Ba 100%"}, {"frequency_cm-1": 70, "symmetry": "E", "area_percent_of_strongest": 100, "kinetic_energy_and_motion": "Ba 70%, Bi 25%"}, {"frequency_cm-1": 74, "symmetry": "A1", "area_percent_of_strongest": 29, "kinetic_energy_and_motion": "Ba 61%, Bi 30%"}, {"frequency_cm-1": 81, "symmetry": "A1", "area_percent_of_strongest": 3, "kinetic_energy_and_motion": "Ba 53%, Bi 44%"}, {"frequency_cm-1": 82, "symmetry": "E", "area_percent_of_strongest": 18, "kinetic_energy_and_motion": "Sb 68%, Ba 31%"}, {"frequency_cm-1": 108, "symmetry": "E", "area_percent_of_strongest": 14, "kinetic_energy_and_motion": "Ba 95%"}, {"frequency_cm-1": 111, "symmetry": "A1", "area_percent_of_strongest": 31, "kinetic_energy_and_motion": "Ba 76%, Sb 23%"}, {"frequency_cm-1": 114, "symmetry": "A1", "area_percent_of_strongest": 9, "kinetic_energy_and_motion": "Sb 57%, Ba 40%"}, {"frequency_cm-1": 209, "symmetry": "E", "area_percent_of_strongest": 20, "kinetic_energy_and_motion": "O 94%; stretches Ba–O"}, {"frequency_cm-1": 229, "symmetry": "A1", "area_percent_of_strongest": 18, "kinetic_energy_and_motion": "O 91%; stretches Ba–O"}], "optical_modes_by_where_symmetry_allows_them": {"Raman": "B1", "Raman and infrared": "5A1 + 6E"}, "mean_electronic_permittivity": 8.36}, "structure": {"cell": {"a": 5.237, "c": 18.701}, "sites": [["Ba", "2a", 0, 0, 0], ["Ba", "2a", 0, 0, 0.3462], ["Ba", "4b", 0, 0.5, 0.1625], ["Bi", "2a", 0, 0, 0.8028], ["Sb", "2a", 0, 0, 0.5291], ["O", "2a", 0, 0, 0.1426]], "relaxed_in": "r²SCAN+rVV10", "starting_structure": "a calculated one, made by putting other elements into a structure from the Materials Project or the Crystallography Open Database and relaxing it with the learned potential PET-OMat"}, "ground_state": {"method": "r²SCAN+rVV10", "program": "dft", "energy_above_hull_meV_per_atom": 0, "magnetic_order": "none"}, "notes_on_the_results": {"notes": ["Its lines under 50 cm⁻¹ aren't counted among the strongest, in the shares or in the efficiencies. They lie close to the laser's own line, and their areas go nearly as the inverse square of an unsure frequency. As calculated, and in percent of the strongest line above 50 cm⁻¹, the area is 4 at 48 cm⁻¹.", "For the three strongest lines above 50 cm⁻¹, the sites with at least 15% of the kinetic energy are: Ba3 (27%), Ba2 (26%), Bi (25%) and Ba1 (17%) in the E line at 70 cm⁻¹; Ba2 (35%), Ba3 (28%) and Ba1 (26%) in the E line at 56 cm⁻¹; Ba3 (39%), Ba1 (34%) and Sb (23%) in the A1 line at 111 cm⁻¹. An element's sites are numbered in the structure's order.", "With a least direct gap of only 0.89 eV in r²SCAN+rVV10, the Raman strengths are rough, and in our test a gap of 1.2 eV gave ZnO the wrong strongest line. They grow fast as a gap narrows, so any error in the gap shows in them, and a laser of 2.33 eV that is near the real gap, or above it, gives other strengths, by resonance.", "Polar modes are given at their transverse frequencies, with only the Raman area that is scattered within about 15 cm⁻¹ of those. Their longitudinal and oblique waves scatter at other frequencies, up to 257 cm⁻¹, and are left out of the lines, the total and the shares."]}, "run_times": {"this_property": ["r²SCAN+rVV10 finite-difference Γ-point phonons with their ground state (7 atoms, 100 k-points): 6.9 min on 4 vCPUs (Intel Xeon Platinum 8259CL).", "r²SCAN DFPT permittivity and Born charges with their ground state (7 atoms, 100 k-points, 600-point k-mesh for the density and further k-points of its own for the field's response): 1.8 min on 4 vCPUs (Intel Xeon 6975P-C).", "r²SCAN DFPT Raman tensors and χ⁽²⁾ with their ground state (7 atoms, 5×5×5 k-mesh, 10×10×10 k-mesh for the density and further k-points of its own for the field's response): 6.4 min on 16 vCPUs (AMD EPYC).", "Together these used 2.3 vCPU-hours."]}}